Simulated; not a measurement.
{"formula": "HgNi2TeO6", "space_group": "R3", "property": "Bader charges", "method": {"name": "r²SCAN+U (U = 2.4 eV on Ni), with Bader's analysis of the density", "program": "our DFT code", "known_error": "In our tests on over 100 crystals, our DFT code's and VASP's mean charges of an element differed by 0.01 e in the median, and by about 0.3 e at most, in perchlorates, where our DFT code's match a calculation with all the electrons."}, "notes": ["A Bader charge is not an oxidation state: in a salt it's usually smaller, and in an alloy it also counts how the atoms share the space.", "Our own script averages the atoms' charges, and gives any maximum of the density on a bond between two like atoms of a non-metal or metalloid to those atoms.", "The values leave out spin–orbit coupling.", "The remaining notes are on the crystal's structure and ground state.", "In our tests on oxides of divalent Mn or Ni, the gap in r²SCAN with a U was mostly too narrow, by up to 1.8 eV.", "r²SCAN+U can choose the wrong magnetic order, or give one to a crystal that really has none."], "values": {"mean_charges_e": {"Hg": 1.13, "Ni": 1.35, "Te": 3.32, "O": -1.19}, "mean_basin_volumes_Å3": {"Hg": 17.2, "Ni": 9.1, "Te": 9.1, "O": 11.8}}, "structure": {"cell": {"a": 5.296, "c": 14.253}, "sites": [["Hg", "3a", 0, 0, 0], ["Ni", "3a", 0, 0, 0.2215], ["Ni", "3a", 0, 0, 0.7378], ["Te", "3a", 0, 0, 0.5361], ["O", "9b", 0.0145, 0.3423, 0.1397], ["O", "9b", 0.082, 0.7176, 0.2944]], "relaxed_in": "r²SCAN+U (U = 2.4 eV on Ni)", "starting_structure": "a calculated one from the Alexandria database"}, "ground_state": {"method": "r²SCAN+U", "program": "our DFT code", "energy_above_hull_meV_per_atom": 32, "magnetic_order": "ferrimagnetic"}, "notes_on_the_results": {"notes": ["The remaining notes are on the crystal's structure and ground state.", "Its opposed Ni moments are equal, as in an antiferromagnet, and it counts as ferrimagnetic only because no symmetry relates their sites."]}, "run_times": {"this_property": ["Our DFT code, r²SCAN+U single point with Bader charges (10 atoms, 7×7×7 k-mesh, spin-polarised): 2.0 min on 4 vCPUs (Intel Xeon)."]}}